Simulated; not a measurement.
{"formula": "ScPd9Bi2", "space_group": "P4/mmm", "property": "orbital make-up of the electronic states", "method": {"name": "r²SCAN, with Löwdin's projections of the states", "program": "our DFT code", "known_error": "In our tests on 61 crystals, our DFT code and VASP agreed within 0.05 eV on a centre and 1 point on a share nine times in ten, but another choice of orbitals often changes a share by 10 to 60% of itself, and typically moves a centre by 0.1 eV, or by 0.3 for an early metal's d and 0.7 for a metal's p."}, "notes": ["Our DFT code projects the states on free atoms' orbitals, made orthogonal by Löwdin's method, and our own script averages over energy, so counts and shares are approximate.", "A shell's centre is the mean energy of the middle 80% of its filled states, over all its element's atoms, and its marks are the means around their 10% and 90% points. Its count includes its share of the bonds, so a formally empty shell has one too.", "Energies are from the Fermi level, and states are counted down to −12 eV, or −17 for Sc 3d, Bi 6s and Bi 6p. A shell may have gaps between its marks, so its centre is a mean and needn't be a level. Weight in a distant band can pull a mark far out, and the centre too.", "Densities of states are of both spins, and are converged to about 5%, except beside narrow peaks and in dips. Those at the Fermi level are averaged over about 0.1 eV, so beside a steep edge they take in its tail.", "The rest of the states lies in shells that aren't named, such as most elements' outer s, or in no orbital, as between the atoms. Most metals' empty p shells aren't projected on, so their neighbours' counts and shares take in part of that weight.", "The d shell of Sc is wide enough to take in part of the neighbours' states, so its weight in the filled states and at the Fermi level can be too high.", "These states are calculated without spin–orbit coupling, which would split Bi 6p."], "structure": {"cell": {"a": 4.06, "c": 12.155}, "sites": [["Sc", "1a", 0, 0, 0], ["Pd", "1c", 0.5, 0.5, 0], ["Pd", "2e", 0, 0.5, 0.5], ["Pd", "2h", 0.5, 0.5, 0.3332], ["Pd", "4i", 0, 0.5, 0.1588], ["Bi", "2g", 0, 0, 0.3276]], "relaxed_in": "r²SCAN", "starting_structure": "a calculated one from the Alexandria database"}, "values": {"filled_shells": {"Sc 3d": {"electrons_per_atom": 1.6, "centre_eV": -2.92, "lower_mark_eV": -4.8, "upper_mark_eV": -1.1}, "Pd 4d": {"electrons_per_atom": 9.3, "centre_eV": -2.98, "lower_mark_eV": -4.7, "upper_mark_eV": -1.3}, "Bi 6s": {"electrons_per_atom": 1.7, "centre_eV": -11.52, "lower_mark_eV": -12.8, "upper_mark_eV": -2.7}, "Bi 6p": {"electrons_per_atom": 3.0, "centre_eV": -4.77, "lower_mark_eV": -6.3, "upper_mark_eV": -1.3}}, "states_at_the_fermi_level_per_eV_per_atom": 0.36, "mean_states_per_eV_per_atom_in_ranges_from_the_fermi_level": {"−1.5 to 0 eV": 0.64, "−0.3 to 0 eV": 0.24, "0 to 0.3 eV": 0.58, "0 to 1.5 eV": 0.45}, "shares_at_the_fermi_level_percent": {"Pd 4d": 49, "Bi 6p": 28, "Sc 3d": 5, "Bi 6s": 2, "the rest": 16}, "states_at_the_fermi_level_per_eV_per_atom_of_its_element": {"Sc 3d": 0.23, "Pd 4d": 0.24, "Bi 6s": 0.033, "Bi 6p": 0.61}}, "ground_state": {"method": "r²SCAN", "program": "our DFT code", "energy_above_hull_meV_per_atom": 11, "magnetic_order": "none"}, "notes_on_the_results": {"notes": ["Within 1.5 eV of the Fermi level the density of states, per eV and atom and averaged over about 0.1 eV, is highest (1.32) at the lower end of that range. Within 1.5 eV of the Fermi level it is lowest (0.16) at −0.30 eV.", "The remaining notes are on the crystal's structure and ground state.", "Spin–orbit coupling takes the ground state's density of states at the Fermi level from 0.36 to 0.46 per eV per atom."]}, "run_times": {"this_property": ["Our DFT code, r²SCAN single point with density of states (12 atoms, 243 k-points, 1,536-point k-mesh for the density of states): 26 s on 16 vCPUs (AMD EPYC)."]}}